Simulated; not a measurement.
{"formula": "Ga2O3", "crystal": "β-Ga2O3", "space_group": "C2/m", "property": "how much a point defect lowers the lattice thermal conductivity", "of": {"defect": "F on O's site", "site": "4i (0.1647, 0, 0.6094)", "charge": 1, "unpaired_electrons": 0, "guest's_distance_from_that_site_in_r²SCAN_Å": 0.12, "masses_amu": {"F": 19.0, "O": 16.0}, "1e20_per_cm3_as_percent_of_the_atoms": 0.11}, "series": ["Defects on O's site in β-Ga2O3, at a charge of +1, as scatterers of heat", "F on O's site in β-Ga2O3, at each charge, as a scatterer of heat", "F on O's site in different crystals, at a charge of +1, as a scatterer of heat"], "method": {"programs": "VASP 6.6.1 for the forces, phono3py 4.13 for three-phonon scattering and the Boltzmann equation, FourPhonon 1.3 for four-phonon scattering, and our own scripts for the sum over the three lowest branches, isotope scattering (by Tamura's formula), relaxations, force constants and T-matrix", "steps": ["The defect's spin and starting structure were taken from a separate search of ours in VASP, among several structures. By that search's energies in r²SCAN, set against HSE06's band edges, this is its stable charge for Fermi levels from 0 to 4.17 eV above the valence-band top, in a gap of 4.2 eV.", "It was relaxed in r²SCAN in supercells of 90 and 160 sites, and from r²SCAN's structure in HSE06 and in PBEsol in 90, each at that method's own lattice constants, in a uniform background charge. Its distances and stretching constants are given for the large supercell in r²SCAN, and for the small one in the other two.", "In each of those, force constants were calculated for the guest and its first neighbours, and for any far-moved or spin-bearing atoms and their neighbours, by moves of ±0.02 Å, with symmetry used for equivalent atoms. In r²SCAN's small supercell that was done for the nearest 19 atoms, out to about the second neighbours, and every method takes the outer ones' part from there. HSE06 and PBEsol take the change from the small supercell to the large one from r²SCAN. Further out, to about 9 Å, the change in the force constants comes from the defect's strain and the pure crystal's third-order constants.", "Each phonon's rate of scattering is the T-matrix's, which holds to all orders for one defect in an endless crystal (after Mingo and others, 2010). It's averaged over the defect's orientations, multiplied by the concentration, and added to the phonon's other rates. A rate that is given for a frequency is a weighted mean over the phonons within about 12% of it, each scaled to it as the fourth power (or within about 20% and as the square, for the pure crystal's). So near a sharp resonance it can be far from the rate at that very frequency. Mass and bonds interfere, so their separate parts don't add up to the whole. A resonance here is a frequency at which one scattering channel's phase shift rises through an odd multiple of π/2, where that channel scatters as strongly as it can. It may be sharp or very broad, and is counted only if the shift goes on by at least 0.1π before it falls back. The shifts are found with the crystal's spectrum smoothed over about 0.2% of its highest frequency, so a resonance that needs a sharper feature of that spectrum, such as a flat band's edge, isn't counted. In 200 tests on coarser grids of frequencies and wavevectors, 96% gave the same result within 3%. In the others the lowest resonance moved by up to 60%, or was found on only one grid.", "The pure crystal was relaxed in each method, at 0 K and with no thermal expansion. HSE06's was relaxed in r²SCAN with the hybrid's change in the forces and stress added, as found in a supercell of 90 atoms.", "Its harmonic force constants come from moving each atom by ±0.02 Å, in r²SCAN in a supercell of 160 atoms. HSE06's and PBEsol's are those, plus the method's own difference from r²SCAN in 90 atoms. Each supercell has one k-point, away from Γ, and a cutoff of 420 eV. The dipoles' long-range part has VASP's Born charges in PBEsol, and the electronic permittivity in r²SCAN from our DFT code. It's multiplied by 1.05 in HSE06 and 0.91 in PBEsol, as fitted to their distant force constants.", "Its third- and fourth-order constants were fitted to the forces in small, randomly shaken supercells, in r²SCAN and in PBEsol. HSE06 has no fit of its own. It takes r²SCAN's, with the third order multiplied by 0.99, the ratio of the two methods' cubic forces in one shaken supercell.", "The conductivity is the lattice's alone, with three-phonon, four-phonon and natural isotope scattering, and is a mean over directions unless one is named. Relaxation times were summed over a mesh of 2,990 wavevectors, except in the three lowest branches, which our own script summed over 6,000 distinct ones that crowd towards Γ. There the three- and four-phonon rates are interpolated, with the three-phonon ones near Γ calculated on meshes two and four times as fine. For longer waves than were calculated, both are taken to fall as the square of the frequency. What the full solution of the Boltzmann equation adds to the relaxation times' result was taken from a mesh of 126 wavevectors, and the tunnelling between branches was added."], "known_error": "This method missed our pass mark against measurements at 300 K. For 11 impurities that give few free carriers, r²SCAN's added thermal resistivity is typically off by a factor of 1.6, either way, where the mark was 1.5. The worst three are off by 2.5 to 3, and the conductivity itself typically by 22%. Of 21 pairs of their samples that differ clearly, 15 are in the right order. A twelfth impurity gave no result. No oxide is in that check. It's much worse for dopants that give free carriers. For five in Si, 3C-SiC and GaN, the measured added resistivity is typically four times r²SCAN's, and can be far more, probably because the carriers' own scattering is left out. So these values aren't those of a crystal with that many free carriers. The change in the force constants is cut off beyond the nearest atoms, in every method alike. Against r²SCAN's own forces for a frozen sound wave, on ten dopants, that put the bonds' part of the scattering off by about 10% in the middle of the acoustic band, and by a typical factor of 1.5 (2.7 at worst) at the lowest frequencies tested, either way. Against published calculations of 12 defects, r²SCAN's added resistivity is within 40% for nine. For three shallow dopants it's about two to four times smaller than theirs, which we haven't explained."}, "results": {"r²SCAN": {"mean_conductivity_at_300_K_without_free_carriers_W_per_m_K": {"pure": 19.0, "1e17 per cm³": 19.0, "1e18 per cm³": 19.0, "1e19 per cm³": 18.9, "1e20 per cm³": 17.9, "1e21 per cm³": 13.6}, "defects_per_cm3_that_lower_it_by": {"a tenth": 2e+20, "half": "over 1e21"}, "with_1e20_defects_per_cm3": {"fall_at_300_K_percent": 5.7, "added_thermal_resistivity_at_300_K_m_K_per_kW": 3.2, "conductivity_at_300_K_with_part_of_the_scattering_W_per_m_K": {"the change of mass alone": 19.0, "the change of the bonds alone": 18.0}, "other_conductivities_W_per_m_K": {"along a, at 300 K": {"pure": 14.1, "with_defects": 13.5}, "along b, at 300 K": {"pure": 24.5, "with_defects": 22.6}, "across a and b, at 300 K": {"pure": 18.6, "with_defects": 17.7}, "at 200 K": {"pure": 32.5, "with_defects": 29.5}, "at 400 K": {"pure": 13.6, "with_defects": 13.0}, "at 600 K": {"pure": 8.71, "with_defects": 8.5}, "with boundaries that limit free paths to 20 nm, at 300 K": {"pure": 6.17, "with_defects": 5.8}, "with boundaries that limit free paths to 100 nm, at 300 K": {"pure": 10.2, "with_defects": 9.46}, "with boundaries that limit free paths to 1000 nm, at 300 K": {"pure": 15.0, "with_defects": 14.0}}, "below_which_half_of_the_heat_is_carried_by_relaxation_times_at_300_K": {"frequency_THz": {"pure": 2.3}, "free_path_nm": {"pure": 79}}, "mean_scattering_rates_of_phonons_at_300_K_per_ns": {"1 THz": {"by_the_defects": 0.074, "by_their_mass_alone": 0.00014, "by_their_bonds_alone": 0.074, "in_the_pure_crystal": 16}, "1.5 THz": {"by_the_defects": 0.46, "by_their_mass_alone": 0.00069, "by_their_bonds_alone": 0.47, "in_the_pure_crystal": 36}, "2 THz": {"by_the_defects": 2.0, "by_their_mass_alone": 0.0024, "by_their_bonds_alone": 2.0, "in_the_pure_crystal": 63}, "3 THz": {"by_the_defects": 14, "by_their_mass_alone": 0.0089, "by_their_bonds_alone": 14, "in_the_pure_crystal": 130}, "4 THz": {"by_the_defects": 30, "by_their_mass_alone": 0.065, "by_their_bonds_alone": 29, "in_the_pure_crystal": 210}, "6 THz": {"by_the_defects": 45, "by_their_mass_alone": 0.4, "by_their_bonds_alone": 40, "in_the_pure_crystal": 320}}}, "lowest_resonance": {"frequency_THz": 6.5}, "the_guest's_neighbours": [{"to": "1 Ga", "distance_Å": 1.94, "stretching_constant_eV_per_Å2": 5.7}, {"to": "2 Ga", "distance_Å": 2.18, "stretching_constant_eV_per_Å2": -0.6}], "O's_neighbours_in_the_pure_crystal": [{"to": "1 Ga", "distance_Å": 1.84, "stretching_constant_eV_per_Å2": 13.4}, {"to": "2 Ga", "distance_Å": 1.95, "stretching_constant_eV_per_Å2": 6.1}], "principal_stiffnesses_against_moving_that_atom_alone_eV_per_Å2": {"F": [3.9, 4.4, 11.8], "O in the pure crystal": [6.2, 15.0, 27.0]}}, "HSE06": {"mean_conductivity_at_300_K_without_free_carriers_W_per_m_K": {"pure": 16.4, "1e17 per cm³": 16.4, "1e18 per cm³": 16.4, "1e19 per cm³": 16.3, "1e20 per cm³": 15.6, "1e21 per cm³": 12.0}, "defects_per_cm3_that_lower_it_by": {"a tenth": 2.1e+20, "half": "over 1e21"}, "with_1e20_defects_per_cm3": {"fall_at_300_K_percent": 5.3, "added_thermal_resistivity_at_300_K_m_K_per_kW": 3.4, "conductivity_at_300_K_with_part_of_the_scattering_W_per_m_K": {"the change of mass alone": 16.4, "the change of the bonds alone": 15.6}, "other_conductivities_W_per_m_K": {"along a, at 300 K": {"pure": 12.1, "with_defects": 11.7}, "along b, at 300 K": {"pure": 20.9, "with_defects": 19.4}, "across a and b, at 300 K": {"pure": 16.3, "with_defects": 15.6}, "at 200 K": {"pure": 27.7, "with_defects": 25.3}, "at 400 K": {"pure": 11.8, "with_defects": 11.3}, "at 600 K": {"pure": 7.61, "with_defects": 7.44}, "with boundaries that limit free paths to 20 nm, at 300 K": {"pure": 5.65, "with_defects": 5.33}, "with boundaries that limit free paths to 100 nm, at 300 K": {"pure": 9.04, "with_defects": 8.43}, "with boundaries that limit free paths to 1000 nm, at 300 K": {"pure": 13.1, "with_defects": 12.2}}, "below_which_half_of_the_heat_is_carried_by_relaxation_times_at_300_K": {"frequency_THz": {"pure": 2.2}, "free_path_nm": {"pure": 74}}, "mean_scattering_rates_of_phonons_at_300_K_per_ns": {"1 THz": {"by_the_defects": 0.088, "by_their_mass_alone": 0.00014, "by_their_bonds_alone": 0.088, "in_the_pure_crystal": 21}, "1.5 THz": {"by_the_defects": 0.57, "by_their_mass_alone": 0.00068, "by_their_bonds_alone": 0.57, "in_the_pure_crystal": 47}, "2 THz": {"by_the_defects": 2.6, "by_their_mass_alone": 0.0024, "by_their_bonds_alone": 2.7, "in_the_pure_crystal": 82}, "3 THz": {"by_the_defects": 17, "by_their_mass_alone": 0.009, "by_their_bonds_alone": 17, "in_the_pure_crystal": 160}, "4 THz": {"by_the_defects": 34, "by_their_mass_alone": 0.05, "by_their_bonds_alone": 33, "in_the_pure_crystal": 280}, "6 THz": {"by_the_defects": 47, "by_their_mass_alone": 0.42, "by_their_bonds_alone": 41, "in_the_pure_crystal": 380}}}, "lowest_resonance": {"frequency_THz": 6.3}, "the_guest's_neighbours": [{"to": "1 Ga", "distance_Å": 1.94, "stretching_constant_eV_per_Å2": 5.1}, {"to": "2 Ga", "distance_Å": 2.18, "stretching_constant_eV_per_Å2": -0.7}], "O's_neighbours_in_the_pure_crystal": [{"to": "1 Ga", "distance_Å": 1.83, "stretching_constant_eV_per_Å2": 12.9}, {"to": "2 Ga", "distance_Å": 1.94, "stretching_constant_eV_per_Å2": 5.8}], "principal_stiffnesses_against_moving_that_atom_alone_eV_per_Å2": {"F": [3.9, 4.4, 11.5], "O in the pure crystal": [6.4, 15.1, 26.9]}}, "PBEsol": {"mean_conductivity_at_300_K_without_free_carriers_W_per_m_K": {"pure": 17.2, "1e17 per cm³": 17.2, "1e18 per cm³": 17.2, "1e19 per cm³": 17.1, "1e20 per cm³": 16.3, "1e21 per cm³": 12.3}, "defects_per_cm3_that_lower_it_by": {"a tenth": 2e+20, "half": "over 1e21"}, "with_1e20_defects_per_cm3": {"fall_at_300_K_percent": 5.5, "added_thermal_resistivity_at_300_K_m_K_per_kW": 3.4, "conductivity_at_300_K_with_part_of_the_scattering_W_per_m_K": {"the change of mass alone": 17.2, "the change of the bonds alone": 16.3}, "other_conductivities_W_per_m_K": {"along a, at 300 K": {"pure": 12.5, "with_defects": 12.0}, "along b, at 300 K": {"pure": 22.4, "with_defects": 20.8}, "across a and b, at 300 K": {"pure": 16.8, "with_defects": 15.9}, "at 200 K": {"pure": 29.1, "with_defects": 26.4}, "at 400 K": {"pure": 12.3, "with_defects": 11.9}, "at 600 K": {"pure": 7.93, "with_defects": 7.74}, "with boundaries that limit free paths to 20 nm, at 300 K": {"pure": 5.83, "with_defects": 5.49}, "with boundaries that limit free paths to 100 nm, at 300 K": {"pure": 9.48, "with_defects": 8.83}, "with boundaries that limit free paths to 1000 nm, at 300 K": {"pure": 13.8, "with_defects": 12.9}}, "below_which_half_of_the_heat_is_carried_by_relaxation_times_at_300_K": {"frequency_THz": {"pure": 2.2}, "free_path_nm": {"pure": 72}}, "mean_scattering_rates_of_phonons_at_300_K_per_ns": {"1 THz": {"by_the_defects": 0.1, "by_their_mass_alone": 0.00016, "by_their_bonds_alone": 0.1, "in_the_pure_crystal": 18}, "1.5 THz": {"by_the_defects": 0.62, "by_their_mass_alone": 0.00079, "by_their_bonds_alone": 0.62, "in_the_pure_crystal": 40}, "2 THz": {"by_the_defects": 2.7, "by_their_mass_alone": 0.0029, "by_their_bonds_alone": 2.7, "in_the_pure_crystal": 70}, "3 THz": {"by_the_defects": 18, "by_their_mass_alone": 0.0097, "by_their_bonds_alone": 18, "in_the_pure_crystal": 140}, "4 THz": {"by_the_defects": 29, "by_their_mass_alone": 0.089, "by_their_bonds_alone": 28, "in_the_pure_crystal": 230}, "6 THz": {"by_the_defects": 51, "by_their_mass_alone": 0.43, "by_their_bonds_alone": 43, "in_the_pure_crystal": 350}}}, "lowest_resonance": {"frequency_THz": 6.5}, "the_guest's_neighbours": [{"to": "1 Ga", "distance_Å": 1.94, "stretching_constant_eV_per_Å2": 4.9}, {"to": "2 Ga", "distance_Å": 2.18, "stretching_constant_eV_per_Å2": -0.3}], "O's_neighbours_in_the_pure_crystal": [{"to": "1 Ga", "distance_Å": 1.84, "stretching_constant_eV_per_Å2": 12.4}, {"to": "2 Ga", "distance_Å": 1.95, "stretching_constant_eV_per_Å2": 5.7}], "principal_stiffnesses_against_moving_that_atom_alone_eV_per_Å2": {"F": [3.5, 4.2, 10.8], "O in the pure crystal": [5.6, 13.9, 25.0]}}}, "agreement": "At 300 K, 1e20 of these defects per cm³ lower the mean conductivity by 5.7% in r²SCAN, 5.3% in HSE06 and 5.5% in PBEsol. So the methods agree closely on the added resistivity, whose largest value is 1.08 times the smallest. Beside that of the O that it replaces, the guest's mean stiffness is 58% lower in r²SCAN, 59% lower in HSE06 and 58% lower in PBEsol. In every method the change of the bonds alone scatters more than that of mass. The lowest resonance is at 6.5 THz in r²SCAN, 6.3 THz in HSE06 and 6.5 THz in PBEsol.", "structure": {"host": {"cell_in_Å": {"r²SCAN": {"a": 12.276, "b": 3.047, "c": 5.822, "β": 103.8}, "HSE06": {"a": 12.285, "b": 3.042, "c": 5.807, "β": 103.736}, "PBEsol": {"a": 12.273, "b": 3.049, "c": 5.811, "β": 103.733}}, "sites_in_r²SCAN": [["Ga", "4i", 0.0907, 0.0, 0.295], ["Ga", "4i", 0.3412, 0.0, 0.1853], ["O", "4i", 0.1647, 0.0, 0.6094], ["O", "4i", 0.1733, 0.0, 0.0629], ["O", "4i", 0.4963, 0.0, 0.7561]], "starting_structure": "a measured one from the Crystallography Open Database"}, "the_guest's_place_in_r²SCAN_as_fractions_of_the_cell": [0.162, 0.0, 0.589], "nearby_atoms_in_r²SCAN_in_Å_from_the_guest_with_x_along_a_and_y_in_the_plane_of_a_and_b": [["F", 0.0, 0.0, 0.0], ["Ga", -0.54, 0.0, -1.86], ["Ga", -0.39, -1.62, 1.4], ["Ga", -0.39, 1.62, 1.4], ["O", -0.54, 0.0, 2.61], ["O", -2.24, -1.51, 0.92], ["O", -2.24, 1.51, 0.92], ["O", 1.51, -1.5, 1.93], ["O", -1.47, -1.54, -1.92], ["O", -1.47, 1.54, -1.92], ["O", 1.51, 1.5, 1.94], ["O", 2.39, -1.51, -1.12], ["O", 0.0, 3.04, 0.14], ["O", 2.39, 1.51, -1.12], ["O", 0.0, -3.04, 0.14], ["O", 0.89, 0.0, -3.0], ["Ga", -3.27, 0.0, 0.65], ["Ga", 2.88, -1.53, 0.65], ["Ga", 2.88, 1.53, 0.65]]}, "notes": {"on all the methods": ["These values are for this defect alone, spread at random, with no clusters or precipitates. The higher concentrations may be far more than the crystal can dissolve.", "A charged defect comes with free carriers or with other defects that balance its charge, and their own scattering is left out, as is any heat that carriers conduct. For a shallow dopant, the free carriers can scatter more than the dopant does.", "The charge's pull on the ions is included only within the supercell. In 16 tests in r²SCAN, carrying it on to 11 Å by Coulomb's law typically raised the added resistivity by about 10% (from −4 to +21%), so it's probably a little low here, unless other charges screen that pull. The rates at the lowest frequencies typically rose by half, and at most nearly threefold, while some others fell. In 56 more tests it moved the lowest resonance by over 10% in about a tenth, and at most by a factor of two.", "Spin–orbit coupling is left out.", "In r²SCAN, the added resistivity at 1e20 per cm³ changes by 3.1% without the finest mesh of wavevectors, by relaxation times, and by 8.4% if the second neighbours' own force constants come from the strain alone.", "One of the pure crystal's shear moduli can be found from its long waves in two ways, which elasticity requires to agree. As speeds of sound, they differ by 8% in r²SCAN, probably from errors in the supercell's most distant force constants. ", "The pure crystal's own force constants and scattering rates were calculated once beforehand, in 1,291 core-hours, which the runs below leave out.", "VASP prints its BRMIX warning once in a charged cell's first, rough run, since that starts from neutral atoms' density. That one is harmless."]}, "run_times": ["r²SCAN relaxation in VASP (90 atoms): 1,231 s on 16 vCPUs (Intel Xeon).", "r²SCAN force constants in VASP, 6 runs (90 atoms): 1,550 to 2,620 s each on 16 vCPUs (AMD EPYC, Intel Xeon).", "the change in the force constants, and the supercell's stability, 4 runs: 1 to 3 s each on 4 vCPUs (AMD EPYC).", "r²SCAN relaxation in VASP (160 atoms): 930 s on 32 vCPUs (Intel Xeon).", "r²SCAN force constants in VASP, 3 runs (160 atoms): 2,400 to 2,898 s each on 32 vCPUs (AMD EPYC, Intel Xeon).", "the T-matrix, and the Boltzmann equation in phono3py, 3 runs: 156 to 188 s each on 16 vCPUs (AMD EPYC).", "the scattering's phase shifts, for any resonances, 3 runs: 61 to 79 s each on 16 vCPUs (AMD EPYC, Intel Xeon).", "HSE06 relaxation in VASP (90 atoms): 1,685 s on 32 vCPUs (AMD EPYC).", "HSE06 force constants in VASP, 3 runs (90 atoms): 2,755 to 4,107 s each on 32 vCPUs (AMD EPYC, Intel Xeon).", "PBEsol relaxation in VASP (90 atoms): 392 s on 16 vCPUs (AMD EPYC).", "PBEsol force constants in VASP (90 atoms): 1,378 s on 16 vCPUs (Intel Xeon)."]}